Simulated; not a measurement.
{"material": "Al0.67Sc0.33N with Ga on 8.33% of the cation sites, as a (0001) film at -2% biaxial strain", "wanted": "its permittivity, stiffness and piezoelectric constants", "series": ["Al0.67Sc0.33N with 4 X on cation sites, in a cell of 48 formula units, as a film at -2% strain: the element X changes", "Al0.67Sc0.33N with 4 Ga on cation sites, in a cell of 48 formula units, as a film: the strain changes", "Al0.67Sc0.33N with n Ga on cation sites, in a cell of 48 formula units, as a film at -2% strain: the number n changes"], "method": "Plane-wave PAW DFT in our DFT code, at 0 K, in a neutral periodic cell of 48 formula units, Al28Sc16Ga4N48, with a smooth cutoff centred at 570 eV (510 in HSE06). Structures were searched with the learned potential PET-MAD, and relaxed on the forces of r²SCAN+rVV10. The cations are in one fixed quasi-random arrangement. The film is a bulk cell with no surfaces, whose plane is held at this strain from the same composition's stress-free wurtzite phase (positive is tensile). Its height is free. Values in r²SCAN, PBEsol and LDA are each relaxed again in that functional, on its own lattice. Gaps are between the last filled and the first empty level on four k-points that include Γ, after a search for lower electronic states, and HSE06's are on the r²SCAN+rVV10 structures. Optical permittivities and Born charges are by perturbation theory, on k-points that our DFT code refines. The ions' harmonic response, the stiffness and the Berry phases are by finite differences on the k-point (¼, ¼, ¼).", "definitions": "Permittivities are relative and at fixed strain, stiffnesses are at fixed field, and piezoelectric constants are the proper ones. All are those of one domain, with no part from moving walls, hopping defects or a change of phase. Axis 3 is c, from a cation to the anion that it bonds along c, and the tensors are averaged about it. d33f = e33/C33 and e31f = e31 − e33·C13/C33 are a clamped film's, kt² = e33²/(e33² + ε₀·ε33·C33), and the sound speed is the longitudinal one at open circuit. Stiffnesses are the slopes of the stress in the strained state, and C13 is that of σ3. The effective polar frequency is that at which one vibration with all the Born charges' strength would give the ions' part of the permittivity. The shifts are means along axis 3, for a field or a strain along it, and linearity is tested only there. Coordinations are Hoppe's effective ones.", "known_errors": ["Mean errors of r²SCAN+rVV10 against measurements at room temperature, with marks that were set beforehand: undoped wurtzites' stiffness, 5% on 15 values (mark 10%); undoped wurtzites' piezoelectric constants, 17% on 6 values (mark 20%); undoped wurtzites' static permittivity, 8% on 5 values (mark 15%); AlScN's stiffness, 5% on 14 values (mark 10%) and 8% on 6 changes with doping (mark 50%); AlScN's piezoelectric constants e, 10% on 11 values (mark 20%) and 22% on 2 changes with doping (mark 50%); AlScN's piezoelectric constants d, 13% on 7 values (mark 30%); d33 in wurtzite alloys other than AlScN, 57% on 4 values (mark 30%), which misses; their gain in d33, 37% on 6 changes with doping (mark 50%); AlN alloys' coupling, 36% on 7 values (mark 30%) and 65% on 2 changes with doping (mark 50%), which misses; AlN alloys' sound speed, 6% on 5 values (mark 7%) and 20% on 3 changes with doping (mark 50%); AlN alloys' static permittivity, 19% on 8 values (mark 20%); wurtzites' optical permittivity, 12% on 11 values (mark 10%) and 37% on 5 changes with doping (mark 50%), which misses.", "For AlN and its alloys alone, the sizes were off by these amounts: static permittivity −35 to +15% (9 values); constants e −13 to +24% (14 values); constants d −22 to +28% (9 values); coupling −4 to +94% (7 values); stiffness −16 to +14% (19 values); optical permittivity −6 to −3% (3 values).", "Most alloys' measured values are films' or resonators', and laboratories differ by up to about half, so that error may not all be the method's. Strained films, GaN's piezoelectric constants and hosts other than AlN, GaN and ZnO weren't checked against measurements.", "Against denser k-meshes, in three alloys, the semilocal permittivities, stiffnesses and e33 moved by 0.2% at most, and the shears' e by under 2%.", "In 8 polar cells VASP, along our DFT code's patterns of shifts, differed on average by 12.6% in the ions' part of ε33, 1.2% in e33 and 0.3% in C33.", "In 12 nitride alloys, the standard deviation between two or three quasi-random arrangements was 0 to 8% in e33, 1 to 12% in d33f and 0 to 5% in ε33."], "phases": {"wurtzite": {"static_permittivity_33": {"r²SCAN+rVV10": 11.72, "r²SCAN": 11.74, "PBEsol": 12.46, "LDA": 12.26}, "static_permittivity_11": {"r²SCAN+rVV10": 9.39, "r²SCAN": 9.42, "PBEsol": 9.96, "LDA": 9.78}, "optical_permittivity_33": {"r²SCAN+rVV10": 5.25, "r²SCAN": 5.23, "PBEsol": 5.74, "LDA": 5.69}, "optical_permittivity_11": {"r²SCAN+rVV10": 5.04, "r²SCAN": 5.02, "PBEsol": 5.48, "LDA": 5.43}, "e33_C_per_m2": {"r²SCAN+rVV10": 1.74, "r²SCAN": 1.65, "PBEsol": 1.8, "LDA": 1.94}, "e31_C_per_m2": {"r²SCAN+rVV10": -0.76, "r²SCAN": -0.74, "PBEsol": -0.77, "LDA": -0.8}, "e15_C_per_m2": {"r²SCAN+rVV10": -0.4, "r²SCAN": -0.39, "PBEsol": -0.4, "LDA": -0.41}, "d33f_pm_per_V": {"r²SCAN+rVV10": 6.53, "r²SCAN": 6.14, "PBEsol": 7.34, "LDA": 7.75}, "e31f_C_per_m2": {"r²SCAN+rVV10": -1.66, "r²SCAN": -1.56, "PBEsol": -1.75, "LDA": -1.91}, "thickness_coupling_kt2_percent": {"r²SCAN+rVV10": 9.9, "r²SCAN": 8.9, "PBEsol": 10.7, "LDA": 12.2}, "C33_GPa": {"r²SCAN+rVV10": 266, "r²SCAN": 269, "PBEsol": 245, "LDA": 250}, "C11_GPa": {"r²SCAN+rVV10": 326, "r²SCAN": 326, "PBEsol": 307, "LDA": 321}, "C12_GPa": {"r²SCAN+rVV10": 164, "r²SCAN": 161, "PBEsol": 159, "LDA": 169}, "C13_GPa": {"r²SCAN+rVV10": 138, "r²SCAN": 134, "PBEsol": 135, "LDA": 144}, "C44_GPa": {"r²SCAN+rVV10": 84, "r²SCAN": 84, "PBEsol": 78, "LDA": 82}, "sound_speed_along_c_km_per_s": {"r²SCAN+rVV10": 8.96, "r²SCAN": 8.97, "PBEsol": 8.65, "LDA": 8.7}, "gap_eV": {"r²SCAN+rVV10": 3.93, "r²SCAN": 3.95, "PBEsol": 3.49, "LDA": 3.46, "HSE06": 4.84}, "lattice_constants_A": {"r²SCAN+rVV10": [3.201, 5.138], "r²SCAN": [3.203, 5.151], "PBEsol": [3.206, 5.132], "LDA": [3.183, 5.081]}, "what_explains_them_in_r²SCAN+rVV10": {"c_over_a": 1.605, "mean_u": 0.3835, "least_and_most_buckling_of_a_column_A": [0.42, 0.7], "volume_per_cation_site_A3": 22.79, "density_g_per_cm3": 3.682, "by_element": {"Al": {"coordination": 4.0, "bond_A": 1.893, "bader_charge_e": 2.5, "born_charge_11_33_e": [2.63, 2.73], "shift_against_N_pm_per_MV_per_cm": 0.23, "shift_against_N_pm_per_percent_of_strain": 0.73}, "Sc": {"coordination": 4.0, "bond_A": 2.058, "bader_charge_e": 1.87, "born_charge_11_33_e": [3.03, 3.17], "shift_against_N_pm_per_MV_per_cm": 0.36, "shift_against_N_pm_per_percent_of_strain": 2.07}, "Ga": {"coordination": 4.0, "bond_A": 1.945, "bader_charge_e": 1.64, "born_charge_11_33_e": [2.63, 2.82], "shift_against_N_pm_per_MV_per_cm": 0.29, "shift_against_N_pm_per_percent_of_strain": 0.74}, "N": {"coordination": 3.8, "bond_A": 1.936, "bader_charge_e": -2.22, "born_charge_11_33_e": [-2.76, -2.89]}}, "mean_stress_in_the_plane_GPa": -6.4, "effective_polar_frequency_11_33_per_cm": [621, 531], "ions'_part_of_the_permittivity_33": {"linear": 6.47, "between fields of ±1 MV/cm": 6.46}, "with_the_ions_clamped": {"e33_C_per_m2": -0.69, "C33_GPa": 393}, "ions'_part_of_e33_C_per_m2": {"linear": 2.43, "between strains of ±0.5%": 2.44}}}}, "changes": {"from": "Al0.67Sc0.33N with Ga on 8.33% of the cation sites, as a (0001) film at 0% biaxial strain", "the wurtzite phase's static permittivity along c": {"r²SCAN+rVV10": -1.35, "r²SCAN": -1.3, "PBEsol": -1.55, "LDA": -1.59, "methods_agree_on_the_sign": "yes"}, "the wurtzite phase's e33, in C/m²": {"r²SCAN+rVV10": -0.72, "r²SCAN": -0.7, "PBEsol": -0.79, "LDA": -0.82, "methods_agree_on_the_sign": "yes"}, "the wurtzite phase's d33 with its plane clamped, in pm/V": {"r²SCAN+rVV10": -5.1, "r²SCAN": -4.79, "PBEsol": -6.32, "LDA": -6.68, "methods_agree_on_the_sign": "yes"}, "the wurtzite phase's thickness coupling kt², in %": {"r²SCAN+rVV10": -9.9, "r²SCAN": -9.3, "PBEsol": -11.5, "LDA": -12.4, "methods_agree_on_the_sign": "yes"}, "the wurtzite phase's C33, in GPa": {"r²SCAN+rVV10": 55, "r²SCAN": 54, "PBEsol": 56, "LDA": 58, "methods_agree_on_the_sign": "yes"}}, "r²SCAN+rVV10_structure_of_the_wurtzite_phase": {"cell_A": [[9.602, 0.0, 0.0], [0.0, 11.088, 0.0], [0.0, 0.0, 10.276]], "fractional_positions": {"Al": "0.9988 0.0089 0.9990; 0.1658 0.2436 0.0013; 0.9975 0.1603 0.2495; 0.9938 0.0066 0.5023; 0.1549 0.2523 0.5001; 0.9951 0.1671 0.7509; 0.1585 0.9254 0.2559; 0.9918 0.4960 0.5086; 0.9945 0.6697 0.7446; 0.1599 0.9206 0.7493; 0.3327 0.1682 0.2597; 0.5053 0.4087 0.2575; 0.5095 0.2489 0.4965; 0.3372 0.4958 0.0081; 0.5015 0.7484 0.9970; 0.5087 0.9203 0.2577; 0.5117 0.7512 0.5047; 0.5051 0.9135 0.7440; 0.8328 0.2443 0.9978; 0.6699 0.1615 0.2579; 0.6738 0.9985 0.5020; 0.8329 0.2477 0.5031; 0.6727 0.1625 0.7446; 0.8366 0.9221 0.2572; 0.6751 0.5013 0.5042; 0.8302 0.7523 0.5062; 0.6721 0.6701 0.7467; 0.8379 0.9210 0.7452", "Sc": "0.1614 0.4102 0.2437; 0.9970 0.4958 0.9863; 0.1578 0.7550 0.0011; 0.1608 0.7539 0.4958; 0.3334 0.9969 0.0069; 0.5029 0.2521 0.0056; 0.3367 0.0004 0.4860; 0.3308 0.1636 0.7397; 0.5068 0.4156 0.7444; 0.3387 0.6719 0.2402; 0.3338 0.4957 0.4910; 0.3346 0.6699 0.7538; 0.6692 0.9991 0.9968; 0.8307 0.4111 0.2508; 0.8308 0.7549 0.9934; 0.6680 0.6700 0.2520", "Ga": "0.1634 0.4128 0.7536; 0.9941 0.6720 0.2596; 0.8313 0.4122 0.7487; 0.6617 0.5001 0.9990", "N": "0.9974 0.0013 0.1875; 0.1649 0.2307 0.1869; 0.9944 0.1674 0.4369; 0.1467 0.4132 0.4441; 0.9993 0.0057 0.6875; 0.1485 0.2510 0.6844; 0.9996 0.1714 0.9382; 0.1811 0.4065 0.9494; 0.9950 0.5122 0.1855; 0.1571 0.7630 0.2066; 0.9828 0.6577 0.4500; 0.1485 0.9291 0.4367; 0.9983 0.5029 0.6969; 0.1539 0.7574 0.6997; 0.9957 0.6664 0.9247; 0.1547 0.9289 0.9341; 0.3362 0.0007 0.2202; 0.5029 0.2434 0.2102; 0.3305 0.1863 0.4465; 0.5205 0.4116 0.4430; 0.3331 0.9834 0.6905; 0.5148 0.2402 0.6803; 0.3273 0.1684 0.9414; 0.4947 0.4239 0.9430; 0.3459 0.4883 0.1964; 0.5066 0.7693 0.1783; 0.3486 0.6761 0.4442; 0.5208 0.9100 0.4404; 0.3246 0.4961 0.6899; 0.5148 0.7531 0.6870; 0.3378 0.6603 0.9631; 0.4998 0.9041 0.9273; 0.6702 0.0012 0.2025; 0.8327 0.2341 0.1842; 0.6719 0.1624 0.4432; 0.8325 0.4120 0.4545; 0.6702 0.9986 0.6896; 0.8338 0.2444 0.6878; 0.6749 0.1700 0.9280; 0.8188 0.4044 0.9402; 0.6552 0.4942 0.1885; 0.8395 0.7640 0.1954; 0.6711 0.6656 0.4531; 0.8366 0.9170 0.4452; 0.6793 0.5107 0.6866; 0.8338 0.7559 0.6931; 0.6558 0.6635 0.9325; 0.8471 0.9278 0.9279"}}, "run_times": ["one phase's search with PET-MAD, and its r²SCAN+rVV10 relaxations in our DFT code, 2 runs (96 atoms): 180 to 212 s each on 8 vCPUs (AMD EPYC).", "one phase's r²SCAN+rVV10 relaxations in our DFT code as a clamped film, with starts and steps from PET-MAD (96 atoms): 90 s on 8 vCPUs (AMD EPYC).", "r²SCAN+rVV10 relaxations and responses to fields and strains, for 1 phase, in our DFT code (96 atoms): 457 s on 16 vCPUs (AMD EPYC).", "the phases relaxed again in r²SCAN, in our DFT code, with steps from PET-MAD (96 atoms): 57 s on 8 vCPUs (AMD EPYC).", "r²SCAN relaxations and responses to fields and strains, for 1 phase, in our DFT code (96 atoms): 528 s on 16 vCPUs (AMD EPYC).", "the phases relaxed again in PBEsol, in our DFT code, with steps from PET-MAD (96 atoms): 82 s on 8 vCPUs (AMD EPYC).", "PBEsol relaxations and responses to fields and strains, for 1 phase, in our DFT code (96 atoms): 388 s on 16 vCPUs (AMD EPYC).", "the phases relaxed again in LDA, in our DFT code, with steps from PET-MAD (96 atoms): 56 s on 8 vCPUs (AMD EPYC).", "LDA relaxations and responses to fields and strains, for 1 phase, in our DFT code (96 atoms): 205 s on 16 vCPUs (AMD EPYC).", "HSE06 single points in our DFT code, with a search for lower electronic states (96 atoms): 11 s on one H200."]}